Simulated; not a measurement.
{"material": "amorphous Sr₀.₆Ta₀.₄O₁.₆ on 4H-SiC", "family": "amorphous insulators on GaN and silicon carbide", "design": {"channel": "4H-SiC", "host": "Sr", "guest": "Ta", "share": 0.4, "nitrogen": 0}, "what": "band alignment of amorphous Sr₀.₆Ta₀.₄O₁.₆ on 4H-SiC(0001)", "method": "The line-up is the mean of 10 stacks in r²SCAN, and the insulator's edges are the median of 6 vibrating cells in dielectric-dependent PBE0. All were quenched with the learned potential PET-MAD. The channel's edges are HSE06's, with spin–orbit coupling. The code is our DFT code, but for the channel's lattice and spin–orbit shift and the permittivity, which are VASP's. The interfaces are abrupt, with no interlayer. A stack has a gap if r²SCAN gives it over 0.3 eV at its one k-point. The others are averaged in, and the barriers are unsound if they are the majority. The optical permittivity is from r²SCAN in VASP.", "check_against_measurements": {"summary": "Barriers for holes were compared with 18 photoemission values from three groups, mostly of simple oxides on GaN. A change of insulator within one group's values was 0.63 eV off, against 1.03 eV for predicting no change, but among the metal oxides alone it was hardly better than predicting no change. Barriers for electrons failed the same check (1.6 eV off, no better than no change), and oxynitrides, the interface's own dipole and the other properties are unchecked.", "properties": {"barrier for holes": {"bar": "missed, with an error in a change of 0.63 eV, where 0.5 was allowed and predicting no change gives 1.03", "least_change_taken_as_resolved": "0.65 eV"}}, "failed": {"barrier for electrons": "an error in a change of 1.63 eV, against a bar of 0.50 and 1.60 for predicting no change"}}, "known_limit": "Against 12 measured cases on GaN and SiC, ten of this method's conduction edges were within about 0.8 eV, as often high as low. MgO's was about 3 eV too low, and that of an oxide of Al and Ti 1.5 eV too high. So a change in the barrier for electrons between insulators was no better than predicting none.", "caveats": ["By our own rule, a cell is partly crystallised if its cations' strongest Bragg peak is over half a perfect crystal's. Glassy ones have 0.15 to 0.4 of it, and some lie between.", "The hybrid's gaps of these glasses can miss those of real films by about 2 eV either way. Silica's is 9.9 eV against a measured 8.9 (Afanas'ev and Stesmans, 2000), and MgO's barriers on GaN are 2.3 eV for holes and 0.1 for electrons, against a measured 1.2 and 2.8 (Supardan and colleagues, 2019)."], "percent_of_stacks_with_a_gap": 100.0, "channel_gap_ev": 3.137, "values": {"electron_barrier_ev": -0.129, "hole_barrier_ev": 3.152, "insulator_gap_ev": 6.16, "density_g_cm3": 5.596, "optical_permittivity": 3.178}, "standard_errors_of_sampling": {"electron_barrier_ev": 0.161, "hole_barrier_ev": 0.17, "insulator_gap_ev": 0.085, "density_g_cm3": 0.055, "optical_permittivity": 0.037}, "partly_crystallised_but_counted_with_the_rest": {"stacks": "1 of 10", "cells_of_the_glass": "0 of 6"}, "definitions": "The barrier for holes is the channel's valence edge less the insulator's, and that for electrons is the insulator's conduction edge less the channel's. By our own rule, the glass's valence edge passes over one filled level for every 20 anions, which in oxides usually puts it 0.2 to 0.7 eV under the highest, and with nitrogen can put it further. Its conduction edge passes over up to as many empty levels that are spread over fewer than ten atoms.", "run_times": ["r²SCAN and HSE06 on the channel's crystal in our DFT code (8 atoms): 8 s on 16 vCPUs (Intel Xeon).", "melt, quench and vibrations of the glass with PET-MAD, 6 runs (104 atoms): 2,223 to 2,954 s each on 4 vCPUs (AMD EPYC).", "r²SCAN relaxation of the glass in our DFT code, 6 runs (104 atoms): 167 to 684 s each on 16 vCPUs (AMD EPYC).", "levels of the glass in our DFT code, once with HSE06 and twice with dielectric-dependent PBE0, 6 runs (104 atoms): 292 to 450 s each on 16 vCPUs (AMD EPYC).", "melt and quench of the insulator on the channel with PET-MAD, 10 runs (271 atoms): 1,277 to 4,691 s each on 16 vCPUs (AMD EPYC).", "r²SCAN relaxation of the stack in our DFT code, 10 runs (367 atoms): 240 to 507 s each on 16 vCPUs (AMD EPYC)."]}